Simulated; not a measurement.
{"formula": "NdN", "space_group": "Fm-3m", "property": "an insulator's quasiparticle gap, as photoemission measures it", "method": {"name": "G₀W₀, starting from the crystal as relaxed in r²SCAN", "program": "dft", "settings": {"start": "PBE"}, "in_general": "One step of many-body perturbation theory corrects a starting functional's band edges for screened exchange and correlation. Excitons, phonons and spin–orbit coupling, which usually lower absorption edges, are left out. Started from r²SCAN it averaged 0.1 eV above 24 simple solids' measured gaps, and started from HSE06 0.3, scattering by 0.2. From r²SCAN, shallow filled d levels left gaps too narrow, by 1.4 eV in CuCl and 0.5 in ZnO, probably partly because our basis is incomplete. The DFT code calculates the quasiparticle levels. Our own scripts extrapolate them in plane waves and k-points, interpolate the corrections onto the crystal's denser bands, and for heavy atoms may estimate spin–orbit coupling from its effect in r²SCAN.", "caveats": ["Our PAW files hold the 4f electrons of Nd in the core, as those of a trivalent ion, so its 4f moments and levels are left out unless a method treats that shell by name."]}, "structure": {"cell": {"a": 5.156}, "sites": [["Nd", "4a", 0, 0, 0], ["N", "4b", 0.5, 0.5, 0.5]], "relaxed_in": "r²SCAN", "starting_structure": "a measured one from the Crystallography Open Database"}, "values": {"band_gap_by_G₀W₀_from_PBE_in_eV": null, "least_direct_gap_by_G₀W₀_from_PBE_in_eV": null, "excess_of_the_least_direct_gap_over_the_band_gap_by_G₀W₀_from_PBE_in_eV": null}, "notes_on_the_results": {"notes": ["G₀W₀ from PBE: no result, since PBE leaves this crystal with no gap, or one under 0.1 eV, and so would screen it as a metal."]}, "run_times": {"this_calculation": ["PBE ground state for G₀W₀, unfinished (2 atoms, 128 k-points): 1 s on 4 vCPUs (AMD EPYC)."]}}